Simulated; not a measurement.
{"formula": "HfV2O6", "space_group": "Cm", "property": "altermagnetism and spin splitting", "method": {"name": "r²SCAN+U (U = 1 eV on V)", "program": "dft", "known_error": "Its classing of a given order agreed with a second analysis for all 137 antiferromagnets in our tests, so it is as sure as the calculated order and structure."}, "notes": ["These values belong to the calculated collinear order, which may well not be the real one, and another order would have others.", "The values leave out spin–orbit coupling.", "The remaining notes are on the crystal's structure and ground state.", "r²SCAN+U can choose the wrong magnetic order, or give one to a crystal that really has none.", "A U can give moments to a compound with one d electron that really has none, as it does the metal SrVO₃, and VO₂, whose ions really pair."], "values": {"is_altermagnet": false, "largest_spin_moment_within_a_sphere_μB": 0.76}, "structure": {"cell": {"a": 9.669, "b": 3.629, "c": 6.523, "beta": 118.2}, "sites": [["Hf", "2a", 0, 0, 0], ["V", "2a", 0.163, 0, 0.608], ["V", "2a", 0.7994, 0, 0.3558], ["O", "2a", 0.0107, 0, 0.6846], ["O", "2a", 0.2335, 0, 0.3482], ["O", "2a", 0.3464, 0, 0.8814], ["O", "2a", 0.6282, 0, 0.0634], ["O", "2a", 0.7077, 0, 0.5732], ["O", "2a", 0.9496, 0, 0.2752]], "relaxed_in": "r²SCAN+U (U = 1 eV on V)", "starting_structure": "a calculated one from the Alexandria database"}, "ground_state": {"method": "r²SCAN+U", "program": "dft", "energy_above_hull_meV_per_atom": 70, "magnetic_order": "antiferromagnetic"}, "notes_on_the_results": {"notes": ["In the calculated order, spins are parallel out to 3.10 Å, and opposed in half of the V1–V2 pairs at 3.13 Å and in all of the V1–V1 pairs at 3.63 Å. An element's sites are numbered as they come in the structure. The real crystal's pattern can be another.", "It isn't an altermagnet, since a translation takes one spin's atoms to the other's, which makes the two spins' bands the same at every k-point. None of the orders that were searched is one.", "The remaining notes are on the crystal's structure and ground state.", "Another structure of this formula, one from Alexandria in space group C2/m, lies 13 meV per atom below the crystal."]}}